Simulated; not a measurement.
{"material": "SrZrO₃/PbZrO₃ on LaInO₃(001)", "family": "junctions of perovskite oxides", "design": {"substrate": "LaInO3", "face": "001", "first": "SrZrO3", "second": "PbZrO3"}, "junction": "SrZrO₃/PbZrO₃ on LaInO₃(001)", "structure": "perovskite", "substrate": "LaInO₃", "face": "(001)", "method": {"program": "dft", "version": "0.2.0 for most permittivities and relaxations of superlattices", "settings": "PAW at 520 eV. Each layer is relaxed in r²SCAN as a strained bulk crystal. Its band edges are those of a dielectric-dependent hybrid, which is PBE0 with its share of exact exchange set once to the inverse of the layer's electronic permittivity in r²SCAN. r²SCAN adds the shifts from a finer k-mesh and from spin–orbit coupling. The potentials at the atoms of an r²SCAN superlattice line up the two layers, whose middles are held while the interfaces relax, and the barriers are the mean of its two interfaces'."}, "check_against_measurements": {"summary": "The barrier for holes was compared with five measured junctions (Schafranek et al., 2011; Treske et al., 2015; Baniecki et al., 2017; Kim et al., 2019; Hoffmann et al., 2026), which are too few for a verdict. Two of the five are photoemission values that their authors think 0.3 and 0.4 eV too small, and two more junctions were left out since laboratories disagree. Its mean error was 0.58 eV in a value, more than the measured values' mean size of 0.34 eV, and 0.43 eV in a change between two junctions, which beats predicting no change (0.73 eV) only through one of the five. Two barriers calculated as 1.1 eV were measured as 0.16 and 0.30 eV, and one calculated as −0.54 eV as 0.15 eV. HSE06, which hadn't been chosen beforehand, did better on the same five, with 0.37 eV in a value and 0.16 eV in a change. The barrier for electrons did worse than predicting no change, with a mean error of 1.2 eV on six junctions, whose values were derived from valence offsets and gaps, or from tunnelling fits that their authors call underestimates (Kim et al., 2017 and 2019; Cho et al., 2021). Alloys and the gaps are unchecked.", "properties": {"barrier for holes": {"bar": "missed, with too few cases, an error in a change of 0.43 eV, against a bar of 0.35 and 0.73 for predicting no change, and an error in a value of 0.58 eV, against a bar of 0.17", "least_change_taken_as_resolved": "0.75 eV"}}, "failed": {"barrier for electrons": "an error in a change of 0.83 eV, against a bar of 0.13 and 0.27 for predicting no change"}}, "warnings": "An alloy is one small ordered cell, the interfaces are undoped, and the atoms don't vibrate. Whether a layer could be grown, or would relax its strain, separate or take another structure, is untested. Each bulk layer keeps a centre of inversion, so a ferroelectric is calculated unpolarised. The superlattice's free planes can polarise. In five junctions with a titanate, barring their moves in the plane changed the r²SCAN line-up by up to 0.05 eV. Relaxed in the DFT code's r²SCAN, eleven alloys' lattice constants lay from 0.1% below to 0.8% above the interpolated ones, so an alloy's strains can be out by that much. Two B cations in equal amounts are in rock-salt order, whose gap may be far from a random alloy's. The layers share an AO plane at one interface and a BO₂ plane at the other, and the barriers are the mean of the two. Those planes leave no charge even where the cations' valences differ, so any electron gas is left out.", "definitions": "The barrier for electrons is the second layer's conduction edge less the first's, and that for holes is the first's valence edge less the second's. Of the four methods, the last is the result, and the only one that the check against measurements speaks of. The substrate only sets the lattice in the plane. Strain is positive under tension, against a lattice that in an alloy is interpolated linearly between calculated ones.", "barriers_from_the_first_layer_into_the_second_eV": {"r²SCAN": {"electrons": -0.411, "holes": -0.71}, "HSE06": {"electrons": -0.553, "holes": -0.997}, "dielectric-dependent hybrid": {"electrons": -0.752, "holes": -1.307}, "that hybrid with spin–orbit coupling": {"electrons": -1.083, "holes": -1.298}}, "calculated_alignment": "straddling (type I)", "layers": [{"material": "SrZrO₃", "is_an_ordered_model_of_an_alloy": false, "strains_along_the_cell_vectors_in_the_plane_percent": [0.46, 0.46], "principal_strains_in_the_plane_percent": [0.46, 0.46], "strain_along_the_growth_percent": -0.41, "mean_bonds_A": {"Zr–O": 2.104}, "mean_B_O_B_angles_degrees": {"in the plane": 156.8, "across the plane": 154.9}, "electronic_permittivity_r2scan": 4.25, "share_of_exact_exchange": 0.236, "orbitals_of_the_edges_r2scan": {"valence": {"O 2p": 0.988}, "conduction": {"O 2p": 0.023, "Zr 4d": 0.977}}, "gap_eV": {"r²SCAN": 4.276, "HSE06": 5.295, "dielectric-dependent hybrid": 5.925, "that hybrid with spin–orbit coupling": 5.917}, "structure_before_relaxing_A": {"symbols": ["O", "O", "O", "O", "O", "O", "O", "O", "O", "O", "O", "O", "Zr", "Zr", "Zr", "Zr", "Sr", "Sr", "Sr", "Sr"], "cell": [[5.839, 0.0, 0.0], [0.0, 5.839, 0.0], [0.0, 0.0, 8.197173]], "positions": [[1.313775, 1.605725, -0.204915], [4.233275, 1.313775, 0.204915], [1.605725, 4.525225, -0.204915], [4.525225, 4.233275, 0.204915], [0.291971, 0.0, 2.049293], [2.627529, 2.9195, 2.049293], [1.313775, 1.605725, 4.303501], [4.233275, 1.313775, 3.893672], [1.605725, 4.525225, 4.303501], [4.525225, 4.233275, 3.893672], [-0.291971, 0.0, 6.14788], [3.211471, 2.9195, 6.14788], [0.0, 0.0, 0.0], [2.9195, 2.9195, 0.0], [0.0, 0.0, 4.098586], [2.9195, 2.9195, 4.098586], [2.9195, 0.0, 2.049293], [0.0, 2.9195, 2.049293], [2.9195, 0.0, 6.14788], [0.0, 2.9195, 6.14788]]}, "structure_after_relaxing_A": {"symbols": ["O", "O", "O", "O", "O", "O", "O", "O", "O", "O", "O", "O", "Zr", "Zr", "Zr", "Zr", "Sr", "Sr", "Sr", "Sr"], "cell": [[5.839, 0.0, 0.0], [0.0, 5.839, 0.0], [0.0, 0.0, 8.186658]], "positions": [[1.268059, 1.65278, 7.861401], [4.187559, 1.26672, 0.325257], [1.651441, 4.57228, 7.861401], [4.570941, 4.18622, 0.325257], [0.442168, 0.105908, 2.046664], [2.477332, 3.025408, 2.046664], [1.268059, 1.65278, 4.418586], [4.187559, 1.26672, 3.768072], [1.651441, 4.57228, 4.418586], [4.570941, 4.18622, 3.768072], [5.396832, -0.105908, 6.139993], [3.361668, 2.813592, 6.139993], [0.0, 0.0, 0.0], [2.9195, 2.9195, 0.0], [0.0, -0.0, 4.093329], [2.9195, 2.9195, 4.093329], [2.956305, -0.166973, 2.046664], [-0.036805, 2.752527, 2.046664], [2.882695, 0.166973, 6.139993], [0.036805, 3.086473, 6.139993]]}}, {"material": "PbZrO₃", "is_an_ordered_model_of_an_alloy": false, "strains_along_the_cell_vectors_in_the_plane_percent": [-0.12, -0.12], "principal_strains_in_the_plane_percent": [-0.12, -0.12], "strain_along_the_growth_percent": 0.03, "mean_bonds_A": {"Zr–O": 2.107}, "mean_B_O_B_angles_degrees": {"in the plane": 157.2, "across the plane": 157.6}, "electronic_permittivity_r2scan": 5.93, "share_of_exact_exchange": 0.169, "orbitals_of_the_edges_r2scan": {"valence": {"O 2p": 0.764, "Pb 6s": 0.227, "Pb 6p": 0.005}, "conduction": {"O 2s": 0.126, "O 2p": 0.053, "Zr 4s": 0.01, "Zr 5s": 0.012, "Zr 4d": 0.213, "Pb 6p": 0.586}}, "gap_eV": {"r²SCAN": 3.156, "HSE06": 3.746, "dielectric-dependent hybrid": 3.865, "that hybrid with spin–orbit coupling": 3.536}, "structure_before_relaxing_A": {"symbols": ["O", "O", "O", "O", "O", "O", "O", "O", "O", "O", "O", "O", "Zr", "Zr", "Zr", "Zr", "Pb", "Pb", "Pb", "Pb"], "cell": [[5.839, 0.0, 0.0], [0.0, 5.839, 0.0], [0.0, 0.0, 8.272945]], "positions": [[1.313775, 1.605725, -0.206836], [4.233275, 1.313775, 0.206836], [1.605725, 4.525225, -0.206836], [4.525225, 4.233275, 0.206836], [0.291933, 0.0, 2.068236], [2.627567, 2.9195, 2.068236], [1.313775, 1.605725, 4.343308], [4.233275, 1.313775, 3.929637], [1.605725, 4.525225, 4.343308], [4.525225, 4.233275, 3.929637], [-0.291933, 0.0, 6.204709], [3.211433, 2.9195, 6.204709], [0.0, 0.0, 0.0], [2.9195, 2.9195, 0.0], [0.0, 0.0, 4.136473], [2.9195, 2.9195, 4.136473], [2.9195, 0.0, 2.068236], [0.0, 2.9195, 2.068236], [2.9195, 0.0, 6.204709], [0.0, 2.9195, 6.204709]]}, "structure_after_relaxing_A": {"symbols": ["O", "O", "O", "O", "O", "O", "O", "O", "O", "O", "O", "O", "Zr", "Zr", "Zr", "Zr", "Pb", "Pb", "Pb", "Pb"], "cell": [[5.839, 0.0, 0.0], [0.0, 5.839, 0.0], [0.0, 0.0, 8.269684]], "positions": [[1.259546, 1.657997, 7.962715], [4.179046, 1.261503, 0.306969], [1.659954, 4.577497, 7.962715], [4.579454, 4.181003, 0.306969], [0.406933, 0.049077, 2.067421], [2.512567, 2.968577, 2.067421], [1.259546, 1.657997, 4.441811], [4.179046, 1.261503, 3.827873], [1.659954, 4.577497, 4.441811], [4.579454, 4.181003, 3.827873], [5.432067, -0.049077, 6.202263], [3.326433, 2.870423, 6.202263], [0.0, -0.0, 0.0], [2.9195, 2.9195, 0.0], [0.0, -0.0, 4.134842], [2.9195, 2.9195, 4.134842], [2.956763, -0.079656, 2.067421], [-0.037263, 2.839844, 2.067421], [2.882237, 0.079656, 6.202263], [0.037263, 2.999156, 6.202263]]}}], "superlattice": {"thicknesses_A": {"PbZrO₃": 22.7, "SrZrO₃": 26.6}, "atoms_held": [1, 3, 6, 8, 11, 14, 17, 20, 23, 26, 29, 31, 34, 36, 39, 42, 45, 48, 51, 53, 56, 59, 63, 66, 70, 73, 76, 79, 82, 85, 89, 92, 95, 98, 102, 105, 108, 111, 115, 118], "structure_before_relaxing_A": {"symbols": ["O", "O", "O", "O", "O", "O", "O", "O", "O", "O", "O", "O", "O", "O", "O", "O", "O", "O", "O", "O", "O", "O", "O", "O", "O", "O", "O", "O", "O", "O", "O", "O", "O", "Zr", "Zr", "Zr", "Zr", "Zr", "Zr", "Zr", "Zr", "Zr", "Zr", "Zr", "Pb", "Pb", "Pb", "Pb", "Pb", "Pb", "Pb", "Pb", "Pb", "Pb", "Pb", "O", "O", "O", "O", "O", "O", "O", "O", "O", "O", "O", "O", "O", "O", "O", "O", "O", "O", "O", "O", "O", "O", "O", "O", "O", "O", "O", "O", "O", "O", "O", "O", "O", "O", "O", "O", "O", "O", "O", "Zr", "Zr", "Zr", "Zr", "Zr", "Zr", "Zr", "Zr", "Zr", "Zr", "Zr", "Zr", "Zr", "Sr", "Sr", "Sr", "Sr", "Sr", "Sr", "Sr", "Sr", "Sr", "Sr", "Sr", "Sr", "Sr"], "cell": [[5.839, 0.0, 0.0], [0.0, 5.839, 0.0], [0.0, 0.0, 49.34827]], "positions": [[1.259546, 1.657997, 49.041301], [1.259546, 1.657997, 7.962715], [1.259546, 1.657997, 16.232399], [4.179046, 1.261503, 8.576653], [4.179046, 1.261503, 16.846337], [1.659954, 4.577497, 49.041301], [1.659954, 4.577497, 7.962715], [1.659954, 4.577497, 16.232399], [4.579454, 4.181003, 8.576653], [4.579454, 4.181003, 16.846337], [0.406933, 0.049077, 2.067421], [0.406933, 0.049077, 10.337105], [0.406933, 0.049077, 18.606789], [2.512567, 2.968577, 2.067421], [2.512567, 2.968577, 10.337105], [2.512567, 2.968577, 18.606789], [1.259546, 1.657997, 4.441811], [1.259546, 1.657997, 12.711495], [1.259546, 1.657997, 20.981179], [4.179046, 1.261503, 3.827873], [4.179046, 1.261503, 12.097557], [4.179046, 1.261503, 20.367241], [1.659954, 4.577497, 4.441811], [1.659954, 4.577497, 12.711495], [1.659954, 4.577497, 20.981179], [4.579454, 4.181003, 3.827873], [4.579454, 4.181003, 12.097557], [4.579454, 4.181003, 20.367241], [5.432067, 5.789923, 6.202263], [5.432067, 5.789923, 14.471947], [3.326433, 2.870423, 6.202263], [3.326433, 2.870423, 14.471947], [3.326433, 2.870423, 22.741631], [0.0, 0.0, -0.0], [0.0, 0.0, 8.269684], [0.0, 0.0, 16.539368], [2.9195, 2.9195, 8.269684], [2.9195, 2.9195, 16.539368], [0.0, 0.0, 4.134842], [0.0, 0.0, 12.404526], [0.0, 0.0, 20.67421], [2.9195, 2.9195, 4.134842], [2.9195, 2.9195, 12.404526], [2.9195, 2.9195, 20.67421], [2.956763, 5.759344, 2.067421], [2.956763, 5.759344, 10.337105], [2.956763, 5.759344, 18.606789], [5.801737, 2.839844, 2.067421], [5.801737, 2.839844, 10.337105], [5.801737, 2.839844, 18.606789], [2.882237, 0.079656, 6.202263], [2.882237, 0.079656, 14.471947], [0.037263, 2.999156, 6.202263], [0.037263, 2.999156, 14.471947], [0.037263, 2.999156, 22.741631], [1.268059, 1.65278, 24.463039], [1.268059, 1.65278, 32.649697], [1.268059, 1.65278, 40.836355], [4.187559, 1.26672, 25.113553], [4.187559, 1.26672, 33.300211], [4.187559, 1.26672, 41.486869], [4.187559, 1.26672, 0.325257], [1.651441, 4.57228, 24.463039], [1.651441, 4.57228, 32.649697], [1.651441, 4.57228, 40.836355], [4.570941, 4.18622, 25.113553], [4.570941, 4.18622, 33.300211], [4.570941, 4.18622, 41.486869], [4.570941, 4.18622, 0.325257], [0.442168, 0.105908, 26.83496], [0.442168, 0.105908, 35.021618], [0.442168, 0.105908, 43.208276], [2.477332, 3.025408, 26.83496], [2.477332, 3.025408, 35.021618], [2.477332, 3.025408, 43.208276], [1.268059, 1.65278, 29.206882], [1.268059, 1.65278, 37.39354], [1.268059, 1.65278, 45.580198], [4.187559, 1.26672, 28.556368], [4.187559, 1.26672, 36.743026], [4.187559, 1.26672, 44.929684], [1.651441, 4.57228, 29.206882], [1.651441, 4.57228, 37.39354], [1.651441, 4.57228, 45.580198], [4.570941, 4.18622, 28.556368], [4.570941, 4.18622, 36.743026], [4.570941, 4.18622, 44.929684], [5.396832, 5.733092, 22.741631], [5.396832, 5.733092, 30.928289], [5.396832, 5.733092, 39.114947], [5.396832, 5.733092, 47.301605], [3.361668, 2.813592, 30.928289], [3.361668, 2.813592, 39.114947], [3.361668, 2.813592, 47.301605], [0.0, 0.0, 24.788296], [0.0, 0.0, 32.974954], [0.0, 0.0, 41.161612], [2.9195, 2.9195, 24.788296], [2.9195, 2.9195, 32.974954], [2.9195, 2.9195, 41.161612], [2.9195, 2.9195, 0.0], [0.0, 0.0, 28.881625], [0.0, 0.0, 37.068283], [0.0, 0.0, 45.254941], [2.9195, 2.9195, 28.881625], [2.9195, 2.9195, 37.068283], [2.9195, 2.9195, 45.254941], [2.956305, 5.672027, 26.83496], [2.956305, 5.672027, 35.021618], [2.956305, 5.672027, 43.208276], [5.802195, 2.752527, 26.83496], [5.802195, 2.752527, 35.021618], [5.802195, 2.752527, 43.208276], [2.882695, 0.166973, 22.741631], [2.882695, 0.166973, 30.928289], [2.882695, 0.166973, 39.114947], [2.882695, 0.166973, 47.301605], [0.036805, 3.086473, 30.928289], [0.036805, 3.086473, 39.114947], [0.036805, 3.086473, 47.301605]]}, "structure_after_relaxing_A": {"symbols": ["O", "O", "O", "O", "O", "O", "O", "O", "O", "O", "O", "O", "O", "O", "O", "O", "O", "O", "O", "O", "O", "O", "O", "O", "O", "O", "O", "O", "O", "O", "O", "O", "O", "Zr", "Zr", "Zr", "Zr", "Zr", "Zr", "Zr", "Zr", "Zr", "Zr", "Zr", "Pb", "Pb", "Pb", "Pb", "Pb", "Pb", "Pb", "Pb", "Pb", "Pb", "Pb", "O", "O", "O", "O", "O", "O", "O", "O", "O", "O", "O", "O", "O", "O", "O", "O", "O", "O", "O", "O", "O", "O", "O", "O", "O", "O", "O", "O", "O", "O", "O", "O", "O", "O", "O", "O", "O", "O", "O", "Zr", "Zr", "Zr", "Zr", "Zr", "Zr", "Zr", "Zr", "Zr", "Zr", "Zr", "Zr", "Zr", "Sr", "Sr", "Sr", "Sr", "Sr", "Sr", "Sr", "Sr", "Sr", "Sr", "Sr", "Sr", "Sr"], "cell": [[5.839, 0.0, 0.0], [0.0, 5.839, 0.0], [0.0, 0.0, 49.34827]], "positions": [[1.310578, 1.594904, 48.97478], [1.259546, 1.657997, 7.962715], [1.25787, 1.659673, 16.224155], [4.179046, 1.261503, 8.576653], [4.188353, 1.27046, 16.828285], [1.61158, 4.514441, 48.974474], [1.659954, 4.577497, 7.962715], [1.650442, 4.569644, 16.247216], [4.579454, 4.181003, 8.576653], [4.583766, 4.179474, 16.827867], [0.289644, -0.176544, 2.061012], [0.406933, 0.049077, 10.337105], [0.367921, 0.167887, 18.610037], [2.632338, 2.74294, 2.061076], [2.512567, 2.968577, 10.337105], [2.513891, 2.783342, 18.603701], [1.337154, 1.569821, 4.449737], [1.259546, 1.657997, 12.711495], [1.296634, 1.630924, 21.001496], [4.181343, 1.240783, 3.891306], [4.179046, 1.261503, 12.097557], [4.183008, 1.266489, 20.397618], [1.585471, 4.489847, 4.44985], [1.659954, 4.577497, 12.711495], [1.677419, 4.596153, 20.968273], [4.580252, 4.159827, 3.891387], [4.579454, 4.181003, 12.097557], [4.569631, 4.199493, 20.409135], [5.428074, 5.721919, 6.206169], [5.432067, 5.789923, 14.471947], [3.332153, 2.802843, 6.206492], [3.326433, 2.870423, 14.471947], [3.288052, 2.79443, 22.729242], [0.01179, 0.055926, -0.03354], [0.0, 0.0, 8.269684], [0.000365, -0.013163, 16.531939], [2.9195, 2.9195, 8.269684], [2.92935, 2.949335, 16.53506], [0.004124, 0.053423, 4.150609], [0.0, 0.0, 12.404526], [0.011914, -0.047046, 20.680349], [2.917805, 2.973047, 4.150831], [2.9195, 2.9195, 12.404526], [2.924332, 2.967461, 20.675076], [2.982659, 6.113215, 2.06035], [2.956763, 5.759344, 10.337105], [2.973489, 5.967062, 18.628984], [5.779144, 3.193192, 2.060578], [5.801737, 2.839844, 10.337105], [5.83982, 2.734178, 18.591931], [2.890822, 0.183317, 6.196252], [2.882237, 0.079656, 14.471947], [0.030203, 3.102711, 6.196101], [0.037263, 2.999156, 14.471947], [0.041349, 2.751972, 22.734228], [1.279928, 1.666578, 24.514717], [1.268059, 1.65278, 32.649697], [1.269049, 1.652493, 40.83265], [4.213325, 1.302982, 25.124257], [4.187559, 1.26672, 33.300211], [4.188813, 1.268251, 41.484072], [4.147153, 1.204149, 0.200525], [1.71402, 4.639078, 24.52172], [1.651441, 4.57228, 32.649697], [1.650802, 4.57194, 40.832779], [4.555923, 4.227077, 25.14896], [4.570941, 4.18622, 33.300211], [4.570188, 4.187716, 41.484096], [4.614286, 4.123258, 0.200913], [0.438336, 0.121868, 26.836141], [0.442168, 0.105908, 35.021618], [0.443871, 0.106489, 43.200989], [2.478666, 3.021011, 26.840027], [2.477332, 3.025408, 35.021618], [2.476559, 3.025825, 43.201071], [1.270594, 1.653061, 29.208321], [1.268059, 1.65278, 37.39354], [1.263771, 1.659214, 45.56449], [4.190815, 1.269749, 28.56452], [4.187559, 1.26672, 36.743026], [4.185073, 1.264897, 44.924989], [1.653581, 4.575229, 29.208687], [1.651441, 4.57228, 37.39354], [1.657093, 4.578715, 45.564198], [4.57559, 4.185568, 28.557862], [4.570941, 4.18622, 36.743026], [4.574573, 4.184585, 44.924689], [5.435681, 5.992884, 22.735793], [5.39699, 5.733904, 30.929565], [5.396832, 5.733092, 39.114947], [5.407357, 5.726349, 47.288887], [3.362188, 2.815864, 30.930465], [3.361668, 2.813592, 39.114947], [3.353081, 2.807512, 47.288738], [0.010879, -0.048035, 24.799545], [0.0, 0.0, 32.974954], [-9.5e-05, 0.000745, 41.156701], [2.93209, 2.930383, 24.802193], [2.9195, 2.9195, 32.974954], [2.920049, 2.920218, 41.156715], [2.910589, 2.975547, -0.033621], [-0.000227, -0.001763, 28.885157], [0.0, 0.0, 37.068283], [0.00429, 0.003748, 45.241992], [2.921257, 2.923449, 28.883832], [2.9195, 2.9195, 37.068283], [2.91672, 2.923233, 45.241946], [2.954806, 5.6889, 26.830893], [2.956305, 5.672027, 35.021618], [2.9565, 5.673636, 43.202411], [5.80396, 2.729316, 26.838173], [5.802195, 2.752527, 35.021618], [5.80291, 2.754173, 43.202283], [2.898465, 0.169543, 22.729844], [2.882883, 0.169458, 30.927896], [2.882695, 0.166973, 39.114947], [2.893644, 0.184371, 47.289894], [0.036837, 3.084818, 30.927389], [0.036805, 3.086473, 39.114947], [0.0282, 3.103963, 47.290321]]}}, "run_times": ["r²SCAN relaxation of a strained layer in the DFT code, 4 runs (20 atoms): 24 to 61 s each on 16 vCPUs (AMD EPYC, Intel Xeon).", "r²SCAN bands and permittivity of a strained layer in the DFT code, 2 runs (20 atoms): 70 to 173 s each on 16 vCPUs (AMD EPYC).", "r²SCAN, HSE06, dielectric-dependent hybrid and spin–orbit levels of a strained layer in the DFT code, 2 runs (20 atoms): 135 to 200 s each on 16 vCPUs (AMD EPYC, Intel Xeon).", "r²SCAN relaxation of the superlattice (120 atoms): 309 s on 16 vCPUs (AMD EPYC)."]}